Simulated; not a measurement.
{"formula": "Ba2AgAl3Ge4", "space_group": "P-4m2", "property": "electric field gradients and quadrupole couplings", "method": {"name": "r²SCAN", "program": "dft", "known_error": "In our tests on 74 crystals, 83 quadrupole couplings of various elements lay typically 10% from the measured ones, and within 25% four times in five, though small ones can be far off."}, "notes": ["The gradients are for atoms at rest. Vzz is the tensor's principal value of largest size. A coupling is the size of eQVzz/h, for the isotope's tabulated quadrupole moment Q (Stone, IAEA, INDC(NDS)-0833, 2021). A site's number counts its element's sites in the structure's order."], "caution": "Some of these results are doubtful; see the notes after them.", "values": {"sites": {"Ba": {"Vzz_1e21_V_per_m2": -3.02, "asymmetry": 0.67, "isotope": "137Ba", "quadrupole_coupling_size_MHz": 17.3, "highest_NQR_line_MHz": 9.25}, "Ag": {"Vzz_1e21_V_per_m2": -2.0, "asymmetry": 0.0}, "Al1": {"Vzz_1e21_V_per_m2": -1.07, "asymmetry": 0.0, "Vzz_axis": "along c", "isotope": "27Al", "quadrupole_coupling_size_MHz": 3.78, "highest_NQR_line_MHz": 1.13}, "Al2": {"Vzz_1e21_V_per_m2": -0.56, "asymmetry": 0.41, "Vzz_axis": "along c (towards a neighbouring Ge)", "isotope": "27Al", "quadrupole_coupling_size_MHz": 1.99, "highest_NQR_line_MHz": 0.579}, "Ge1": {"Vzz_1e21_V_per_m2": -9.96, "asymmetry": 0.0, "isotope": "73Ge", "quadrupole_coupling_size_MHz": 47.2, "highest_NQR_line_MHz": 7.87}, "Ge2": {"Vzz_1e21_V_per_m2": -10.5, "asymmetry": 0.0, "isotope": "73Ge", "quadrupole_coupling_size_MHz": 49.9, "highest_NQR_line_MHz": 8.32}, "Ge3": {"Vzz_1e21_V_per_m2": -5.58, "asymmetry": 0.35, "isotope": "73Ge", "quadrupole_coupling_size_MHz": 26.4, "highest_NQR_line_MHz": 4.36}}}, "structure": {"cell": {"a": 4.682, "c": 10.407}, "sites": [["Ba", "2g", 0, 0.5, 0.2519], ["Ag", "1a", 0, 0, 0], ["Al", "1b", 0.5, 0.5, 0], ["Al", "2g", 0, 0.5, 0.6186], ["Ge", "1c", 0.5, 0.5, 0.5], ["Ge", "1d", 0, 0, 0.5], ["Ge", "2g", 0, 0.5, 0.8656]], "relaxed_in": "r²SCAN", "starting_structure": "a calculated one from the Alexandria database"}, "ground_state": {"method": "r²SCAN", "program": "dft", "energy_above_hull_meV_per_atom": 67, "magnetic_order": "none"}, "notes_on_the_results": {"notes": ["By Löwdin's projections, Al1's p orbital along the axis of Vzz holds 0.64 electrons, and the two across it 0.63 each on average; Al2's p orbital along the axis of Vzz holds 0.66 electrons, and the two across it 0.66 each on average. These counts move charge from anions to cations, so they compare only between sites with like neighbours, and to about 0.03 electron. In our tests an imbalance of under 0.2 electron followed the gradient poorly.", "At Ba, Ag, Ge1, Ge2 and Ge3, a coarser mesh of k-points may change the gradient by up to a quarter, or by 0.04 × 10²¹ V/m² where it is small."]}, "run_times": {"this_property": ["r²SCAN single point with electric field gradients (10 atoms, 1,690 k-points): 19 s on 16 vCPUs (AMD EPYC).", "r²SCAN single point with electric field gradients (10 atoms, 784 k-points): 46 s on 4 vCPUs (AMD EPYC).", "r²SCAN single point (10 atoms, 384 k-points): 38 s on 4 vCPUs (AMD EPYC).", "Together these used 11 vCPU-minutes."]}}